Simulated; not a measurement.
{"formula": "La2ZnTi2O8", "space_group": "P-4m2", "property": "elastic stiffness", "method": {"name": "r²SCAN, from the stresses under strains of about 1% with the atoms relaxed, at 0 K", "program": "dft", "known_error": "In our tests of r²SCAN on semiconductors and insulators without moments, the bulk modulus was typically 6% from the measured one (167 crystals), and the shear modulus 4%, mostly too high (57)."}, "notes": ["The constants are the independent ones, in Voigt's notation, with x along a and y in the plane of a and b.", "The first three moduli are a polycrystal's, as Hill's means of Reuss's and Voigt's bounds, and they give the sound speeds and the Debye temperature. The hydrostatic bulk modulus is a single crystal's, in the limit of zero pressure. The minimum conductivity is Cahill's estimate of what vibrations alone would carry in the same solid fully disordered, at high temperature, and isn't the crystal's.", "An elastically stable crystal can still have unstable vibrations.", "The remaining notes are on the crystal's structure and ground state.", "The gap in r²SCAN is typically 20 to 30% too narrow, by our tests."], "structure": {"cell": {"a": 3.69, "c": 12.695}, "sites": [["La", "2g", 0, 0.5, 0.3844], ["Zn", "1a", 0, 0, 0], ["Ti", "2g", 0, 0.5, 0.7942], ["O", "2e", 0, 0, 0.2454], ["O", "2f", 0.5, 0.5, 0.2502], ["O", "2g", 0, 0.5, 0.5741], ["O", "2g", 0, 0.5, 0.9353]], "relaxed_in": "r²SCAN", "starting_structure": "a calculated one from the Materials Project"}, "values": {"bulk_modulus_GPa": 151, "shear_modulus_GPa": 58.4, "young_modulus_GPa": 155, "poisson_ratio": 0.33, "elastically_stable": true, "elastic_constants_GPa": {"C11": 271, "C12": 96.7, "C13": 125, "C33": 159, "C44": 57.4, "C66": 82.4}, "density_g_per_cm3": 5.45, "hydrostatic_bulk_modulus_GPa": 147, "bulk_modulus_bounds_GPa": [147, 155], "shear_modulus_bounds_GPa": [53.9, 63.0], "universal_anisotropy_index": 0.91, "bulk_over_shear_modulus": 2.58, "young_moduli_along_x_y_z_GPa": [172, 172, 73.6], "linear_compressibilities_along_x_y_z_per_TPa": [1.25, 1.25, 4.32], "longitudinal_sound_speed_km_per_s": 6.48, "transverse_sound_speed_km_per_s": 3.28, "mean_sound_speed_km_per_s": 3.67, "debye_temperature_K": 461, "minimum_lattice_thermal_conductivity_W_per_m_K": 1.3}, "ground_state": {"method": "r²SCAN", "program": "dft", "energy_above_hull_meV_per_atom": 90, "magnetic_order": "none"}, "run_times": {"this_property": ["r²SCAN relaxation in a fixed cell for the elastic constants, 4 runs (13 atoms, 128 k-points): from 16 s (5 steps) to 23 s (6 steps) on 16 vCPUs (AMD EPYC), summing to 78 s.", "r²SCAN relaxation in a fixed cell for the elastic constants (13 atoms, 128 k-points, 2 steps): 22 s on 4 vCPUs (AMD EPYC).", "Together these used 22 vCPU-minutes."]}}